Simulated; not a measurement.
{"formula": "InNbSeS", "space_group": "P3m1", "property": "relaxed structure and formation energy", "method": {"name": "r²SCAN", "program": "dft", "known_error": "On compounds other than oxides and halides in our tests, it missed measured formation enthalpies by 0.06 eV per atom and volumes by 1.6% on average. Its competing phases and elements may have used any of our builds. Put on one zero, their energies agreed within 0.13 meV per atom in nine of ten, but about one magnetic run in fifty ended in another state."}, "notes": ["A learned potential took the relaxation's first steps, and DFT finished it. No distortion of lower symmetry was looked for, except any that an order of spins or orbitals brings, so the crystal may be unstable against one.", "The hull is built from a list of measured and predicted phases of these elements, in the same method. Most of those were relaxed by a learned potential and then loosely by DFT, which in a few left the potential's cell as it was.", "In our tests the cohesive energies of 22 transition metals missed by 0.4 eV per atom on average, and a compound carries its elements' errors in proportion.", "The states at the Fermi level are averaged over about 0.1 eV.", "Our list of phases has no other structure of this formula, so none was compared."], "values": {"formation_energy_eV_per_atom": -0.924, "energy_above_hull_meV_per_atom": 27, "cohesive_energy_eV_per_atom": 4.5, "band_gap_eV": 0.0, "states_at_fermi_level_per_eV_per_atom": 0.39, "unenhanced_sommerfeld_coefficient_mJ_per_K2_per_mol_of_atoms": 0.92, "density_g_per_cm3": 5.92, "volume_Å3_per_atom": 22.36, "magnetic_order": "none", "dimensions_of_bonding": 3, "is_polar": true, "nearest_neighbours_Å": {"Nb–S": 2.48, "Nb–Se": 2.59, "In–S": 2.77}, "neighbours": {"In": "1 S at 2.77 Å, 1 Se at 3.02 Å (S–In–Se 180°) and 6 In at 3.39 Å", "Nb": "3 S at 2.48 Å, 3 Se at 2.59 Å and 6 Nb at 3.39 Å [NbS₃Se₃ trigonal prism]", "Se": "3 Nb at 2.59 Å and 1 In at 3.02 Å", "S": "3 Nb at 2.48 Å and 1 In at 2.77 Å"}, "lowest_mixture_of_other_formulas": [{"formula": "Nb2S3", "space_group": "P6_322", "share_of_atoms": 0.357, "formation_energy_eV_per_atom": -1.341, "structure_is_from": "our own calculations"}, {"formula": "InSe", "space_group": "P6_3/mmc", "share_of_atoms": 0.286, "formation_energy_eV_per_atom": -0.682, "structure_is_from": "the Materials Project"}, {"formula": "Nb3Se3S", "space_group": "P6_3/m", "share_of_atoms": 0.25, "formation_energy_eV_per_atom": -1.109, "structure_is_by_analogy": true}, {"formula": "In", "share_of_atoms": 0.107}], "energy_above_that_mixture_meV_per_atom": 27}, "structure": {"cell": {"a": 3.385, "c": 9.011}, "sites": [["In", "1a", 0, 0, 0], ["Nb", "1b", "1/3", "2/3", 0.4773], ["Se", "1a", 0, 0, 0.6651], ["S", "1a", 0, 0, 0.3079]], "relaxed_in": "r²SCAN", "before_relaxation": {"source": "a calculated one from the Open Quantum Materials Database", "space_group": "P3m1", "cell": {"a": 3.397, "c": 9.118}, "sites": [["In", "1a", 0, 0, 0], ["Nb", "1b", "1/3", "2/3", 0.4774], ["Se", "1a", 0, 0, 0.6648], ["S", "1a", 0, 0, 0.3087]]}}, "notes_on_the_results": {"notes": ["Through its 3 Se and 3 S, Nb shares edges with 6 Nb. That count leaves out In.", "The formation energy is relative to tetragonal In, bcc Nb, trigonal Se and orthorhombic S₈.", "No lower state came from starting with parallel or opposed spins."]}, "run_times": {"relaxation_and_ground_state": ["The learned potential PET-MAD, first guess at the structure, which DFT may not use (4 atoms): 12 s on 4 vCPUs (AMD EPYC).", "r²SCAN single point, 7 runs: from 7 s (4 atoms, 432 k-points, light settings) to 15 s (4 atoms, 432 k-points, spin-polarised, light settings) on 4 vCPUs (AMD EPYC), summing to 72 s.", "r²SCAN single point, 2 runs (8 atoms, spin-polarised, light settings): 8 s (216 k-points) and 13 s (288 k-points) on 16 vCPUs (AMD EPYC).", "r²SCAN relaxation (4 atoms, 605 k-points, 6 steps): 15 s on 4 vCPUs (AMD EPYC).", "r²SCAN relaxation (4 atoms, 3,087 k-points, 6 steps): 21 s on 16 vCPUs (AMD EPYC).", "r²SCAN single point with band energies (4 atoms, 576 k-points, bands at 316 k-points): 19 s on 4 vCPUs (AMD EPYC).", "Together these used 19 vCPU-minutes."]}}